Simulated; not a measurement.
{"material": "amorphous SiO₂/largely crystalline HfO₂ with an oxide layer of Ag", "family": "dipole layers between amorphous silica and largely crystalline hafnia", "design": {"dopant": "Ag", "codopant": null, "share": 50}, "added_cations_1e14_per_cm2": {"Ag": 7.26}, "method": "Learned potentials made this structure. NEP89 quenched the two films, and PET-MAD relaxed them, and then, with every mass set to 25 u, melted the middle of the stack at 5000 K, held it at 3200 K for 4.5 ps, cooled it to 1400 K in 9 ps and then to 100 K, and relaxed it. r²SCAN at 500 eV (PAW, Γ point, dipole correction) then relaxed it for up to 12 steps, towards 0.12 eV/Å. Atoms tagged 0 stayed where the potentials put them, and those tagged 2 moved as one body. The undoped stacks' and crystalline oxides' values were calculated beforehand in the DFT code, with the same PAW files. A threshold shift is the vacuum step of a blank, which is the same stack with a layer of HfO₂, less this stack's.", "check_against_measurements": "This method missed its check: for six elements, differences between mean shifts were 0.32 V off, where 0.25 was allowed and predicting no change gives 0.44. That supports a large change's direction, and not its size. The other quantities are unchecked. No measured shift was compared for Ag.", "limits": "There is no silicon channel, gate metal or fixed charge, and the layer was put at the interface by hand. The potentials have no explicit long-range electrostatics. PET-MAD's energies favour large dipoles more than r²SCAN's do, so it probably exaggerates differences between layers. The slab's free faces can set its gap. The melt's height is fixed by an assumed volume for each oxide, which the added thickness mostly repeats.", "note": "This is one small glass. Its step scatters from glass to glass by 0.6 to 1.2 V, depending on the layer, so only the mean of many is a prediction. A state's shares are as the DFT code divides it among the atoms, and another division would give other shares.", "zero_of_the_shifts": "The blank only adds HfO₂ to HfO₂, which should shift nothing, yet its vacuum step lies 0.26 ± 0.05 V from that of the stack with no layer, for an unknown cause. So the zero of these shifts is unsure by about that much, and those from the blank were mostly more negative than the measured ones.", "threshold_shift_of_all_cells_V": {"mean": -0.943, "standard_error": 0.082, "cells": 121, "mean_from_the_stack_with_no_layer": -0.669}, "r2SCAN": {"vacuum_step_hafnia_less_silica_eV": 0.555, "slab_gap_eV": 0.356, "highest_filled_state_shares": {"O": 0.48, "Si": 0.01, "Hf": 0.03, "Ag": 0.48}, "lowest_empty_state_shares": {"O": 0.43, "Si": 0.01, "Hf": 0.02, "Ag": 0.54}, "threshold_shift_V": -1.524, "largest_force_left_eV_per_angstrom": 0.196, "dopants": {"Ag": {"effective_coordination_number": 2.52, "oxygen_bond_angstrom": 2.263, "share_of_its_oxygens_on_Si": 0.5, "share_of_its_oxygens_on_Hf": 0.57}}, "Si_O_Si_bridges": 46, "oxygens_on_one_Si": 5, "O_O_bonds": 0}, "structure_from_the_learned_potentials": {"cell_angstrom": [10.5, 10.5, 29.0], "elements": "O O O Si O O Si O O Si Si Si O O Si Si O Si O Si O Si Si Si O O Si O Si O O O Si Si O O Si O O Si O O Si O O O O O O O O O O Si O Si Si O O Si O O O O O O O O Si O O O O Hf Hf O O O O O O O O Hf Hf O O Hf O O O Hf O O O O Hf Hf O O O O Hf O Hf O O O Hf O Hf Hf O O O O O Hf Hf Hf O O O Hf Hf O O Hf O Hf O O O Hf O Hf O O O O Hf O Hf O Ag Ag Ag O Ag Ag Ag O Ag O O Ag", "tags": "011011110011110001000010000011011101011110111101000011001110011110001010212112212221211212111111112222111222212212111221122122111222221121122211111111111111", "positions_angstrom": [[9.99, 1.163, 5.626], [7.312, 1.17, 11.312], [4.11, 7.699, 13.714], [6.334, 0.602, 7.416], [10.356, 8.32, 9.545], [5.092, 2.315, 11.182], [6.678, 2.682, 11.244], [0.182, 0.302, 17.771], [8.33, 4.993, 8.118], [7.31, 4.896, 9.383], [0.285, 1.622, 9.43], [3.719, 7.588, 9.63], [8.498, 9.405, 10.967], [0.698, 2.871, 10.358], [10.016, 8.405, 8.007], [2.273, 7.023, 7.236], [2.165, 5.665, 6.338], [7.338, 5.373, 12.134], [5.89, 4.426, 8.702], [10.462, 2.546, 6.415], [2.137, 4.033, 8.407], [7.879, 7.685, 6.193], [2.542, 4.363, 12.683], [8.198, 4.75, 6.502], [9.816, 9.944, 7.506], [5.176, 10.099, 6.864], [4.969, 8.501, 7.086], [7.59, 0.715, 6.397], [5.709, 0.839, 14.973], [7.276, 5.945, 10.564], [8.616, 7.689, 7.63], [2.197, 3.981, 14.384], [10.364, 5.844, 11.799], [10.021, 8.778, 11.038], [2.608, 6.528, 8.761], [7.568, 3.395, 10.074], [9.007, 10.452, 6.181], [1.082, 5.353, 12.752], [2.615, 4.53, 10.981], [7.98, 0.25, 10.141], [3.245, 0.353, 11.574], [3.49, 7.952, 6.641], [4.647, 6.632, 12.618], [10.149, 7.459, 11.949], [9.392, 0.944, 9.836], [4.83, 1.138, 13.576], [8.546, 9.016, 5.429], [8.934, 5.32, 12.434], [6.987, 0.029, 8.781], [0.841, 7.789, 7.285], [8.214, 6.169, 5.659], [1.482, 3.083, 6.054], [4.336, 7.012, 11.022], [4.049, 1.619, 12.236], [6.249, 7.796, 6.348], [5.566, 3.624, 7.303], [1.466, 4.261, 9.908], [6.818, 3.835, 12.402], [1.534, 0.582, 9.472], [2.477, 4.132, 6.822], [10.492, 2.224, 7.998], [5.319, 1.996, 16.058], [6.271, 6.374, 12.831], [2.761, 8.835, 10.006], [3.912, 5.231, 12.975], [5.664, 2.043, 7.616], [4.088, 3.887, 6.675], [4.992, 8.235, 8.675], [2.107, 10.146, 10.67], [6.736, 4.058, 6.255], [0.245, 5.368, 10.269], [9.41, 3.754, 6.072], [3.529, 0.524, 21.557], [0.857, 2.096, 18.452], [2.116, 5.78, 22.042], [4.883, 5.908, 19.412], [2.383, 9.33, 19.759], [8.737, 2.282, 23.522], [8.739, 9.278, 23.523], [4.964, 9.271, 19.936], [1.001, 0.531, 21.757], [6.252, 4.032, 21.757], [0.679, 9.282, 23.569], [4.261, 8.175, 15.745], [10.033, 0.53, 23.149], [4.736, 4.13, 17.706], [2.364, 5.848, 19.927], [2.117, 9.28, 22.042], [2.379, 2.223, 19.938], [8.738, 5.782, 23.524], [7.334, 4.25, 17.687], [6.126, 5.879, 17.805], [0.062, 7.956, 18.463], [9.984, 5.57, 19.196], [5.258, 6.362, 16.035], [4.94, 8.107, 17.757], [3.741, 7.57, 19.48], [3.506, 4.1, 19.394], [8.78, 7.525, 21.565], [3.487, 9.278, 23.515], [8.781, 0.526, 21.566], [0.678, 2.281, 23.57], [6.074, 2.604, 18.018], [2.377, 9.009, 15.968], [1.493, 9.345, 17.88], [6.253, 0.533, 21.757], [3.528, 4.028, 21.559], [1.0, 4.03, 21.754], [4.78, 7.53, 23.144], [0.603, 5.952, 16.216], [7.369, 9.282, 22.05], [2.115, 2.282, 22.042], [7.786, 9.095, 19.919], [5.926, 2.281, 23.57], [4.777, 2.463, 19.571], [7.591, 5.736, 19.912], [9.825, 3.1, 17.438], [4.78, 0.53, 23.142], [10.033, 4.03, 23.148], [1.079, 5.989, 18.082], [2.75, 0.668, 17.862], [1.002, 7.53, 21.756], [6.254, 7.532, 21.759], [8.784, 3.861, 19.33], [4.78, 4.03, 23.143], [5.927, 5.78, 23.571], [7.488, 7.491, 17.891], [6.396, 9.257, 18.547], [2.561, 7.374, 17.856], [7.367, 2.282, 22.049], [3.486, 2.279, 23.512], [3.487, 5.782, 23.514], [0.68, 5.779, 23.569], [10.033, 7.53, 23.148], [7.359, 2.496, 19.685], [8.841, 7.331, 19.43], [3.53, 7.526, 21.557], [10.191, 2.538, 19.883], [5.742, 0.565, 18.229], [8.778, 4.029, 21.566], [7.368, 5.781, 22.051], [5.927, 9.283, 23.57], [3.921, 0.617, 19.496], [5.294, 9.822, 15.478], [0.916, 2.047, 13.683], [3.759, 4.791, 15.641], [1.77, 6.817, 14.633], [0.744, 9.76, 11.536], [0.436, 3.809, 15.692], [8.629, 1.885, 16.139], [9.193, 0.594, 13.686], [2.879, 2.685, 12.534], [0.982, 10.206, 14.864], [7.304, 0.899, 14.75], [1.931, 4.0, 18.076], [2.931, 1.99, 15.864]]}, "structure_after_r2SCAN": {"cell_angstrom": [10.5, 10.5, 29.0], "elements": "O O O Si O O Si O O Si Si Si O O Si Si O Si O Si O Si Si Si O O Si O Si O O O Si Si O O Si O O Si O O Si O O O O O O O O O O Si O Si Si O O Si O O O O O O O O Si O O O O Hf Hf O O O O O O O O Hf Hf O O Hf O O O Hf O O O O Hf Hf O O O O Hf O Hf O O O Hf O Hf Hf O O O O O Hf Hf Hf O O O Hf Hf O O Hf O Hf O O O Hf O Hf O O O O Hf O Hf O Ag Ag Ag O Ag Ag Ag O Ag O O Ag", "tags": "011011110011110001000010000011011101011110111101000011001110011110001010212112212221211212111111112222111222212212111221122122111222221121122211111111111111", "positions_angstrom": [[9.99, 1.163, 5.626], [7.276, 1.197, 11.304], [4.031, 7.914, 13.475], [6.334, 0.602, 7.416], [10.326, 8.308, 9.547], [5.055, 2.347, 10.945], [6.623, 2.708, 11.158], [-0.054, 0.681, 17.213], [8.33, 4.993, 8.118], [7.31, 4.896, 9.383], [0.262, 1.594, 9.411], [3.72, 7.585, 9.604], [8.48, 9.42, 10.966], [0.716, 2.846, 10.344], [10.016, 8.405, 8.007], [2.273, 7.023, 7.236], [2.165, 5.665, 6.338], [7.265, 5.39, 12.115], [5.89, 4.426, 8.702], [10.462, 2.546, 6.415], [2.137, 4.033, 8.407], [7.879, 7.685, 6.193], [2.51, 4.416, 12.628], [8.198, 4.75, 6.502], [9.816, 9.944, 7.506], [5.176, 10.099, 6.864], [4.969, 8.501, 7.086], [7.59, 0.715, 6.397], [5.604, 0.959, 14.79], [7.258, 5.962, 10.543], [8.616, 7.689, 7.63], [2.183, 4.028, 14.311], [10.293, 5.817, 11.765], [9.991, 8.767, 11.039], [2.608, 6.528, 8.761], [7.603, 3.401, 10.052], [9.007, 10.452, 6.181], [1.009, 5.304, 12.684], [2.586, 4.59, 10.931], [7.952, 0.255, 10.144], [3.192, 0.426, 11.45], [3.49, 7.952, 6.641], [4.612, 6.73, 12.56], [10.1, 7.437, 11.935], [9.359, 0.972, 9.849], [4.946, 1.164, 13.282], [8.546, 9.016, 5.429], [8.867, 5.294, 12.404], [6.987, 0.029, 8.781], [0.841, 7.789, 7.285], [8.214, 6.169, 5.659], [1.482, 3.083, 6.054], [4.363, 6.989, 10.946], [4.039, 1.681, 12.057], [6.249, 7.796, 6.348], [5.566, 3.624, 7.303], [1.44, 4.285, 9.881], [6.709, 3.851, 12.332], [1.469, 0.525, 9.416], [2.477, 4.132, 6.822], [10.492, 2.224, 7.998], [5.29, 2.326, 15.62], [6.223, 6.414, 12.8], [2.748, 8.823, 9.979], [3.844, 5.34, 12.924], [5.664, 2.043, 7.616], [4.088, 3.887, 6.675], [4.992, 8.235, 8.675], [2.077, 10.124, 10.627], [6.736, 4.058, 6.255], [0.17, 5.334, 10.223], [9.41, 3.754, 6.072], [3.244, 0.913, 21.045], [0.655, 2.476, 17.98], [1.832, 6.17, 21.53], [4.601, 6.22, 19.01], [2.111, 9.633, 19.22], [8.453, 2.671, 23.009], [8.455, 9.667, 23.01], [4.714, 9.64, 19.416], [0.717, 0.92, 21.244], [5.968, 4.422, 21.245], [0.395, 9.671, 23.056], [3.898, 8.404, 15.487], [9.749, 0.92, 22.637], [4.537, 4.473, 17.27], [2.071, 6.257, 19.359], [1.833, 9.67, 21.53], [2.13, 2.586, 19.423], [8.454, 6.172, 23.012], [7.139, 4.6, 17.233], [5.953, 6.245, 17.474], [-0.158, 8.283, 17.85], [9.752, 5.954, 18.679], [5.076, 6.689, 15.659], [4.774, 8.289, 17.405], [3.481, 7.931, 19.003], [3.272, 4.464, 18.924], [8.496, 7.914, 21.052], [3.203, 9.668, 23.003], [8.497, 0.916, 21.054], [0.394, 2.671, 23.058], [5.878, 2.961, 17.614], [1.962, 9.453, 15.358], [1.245, 9.691, 17.338], [5.969, 0.922, 21.244], [3.243, 4.417, 21.046], [0.715, 4.42, 21.242], [4.496, 7.92, 22.631], [0.35, 5.938, 15.686], [7.084, 9.671, 21.537], [1.831, 2.671, 21.529], [7.524, 9.477, 19.376], [5.642, 2.67, 23.058], [4.532, 2.828, 19.132], [7.318, 6.163, 19.358], [9.62, 3.467, 16.905], [4.496, 0.919, 22.63], [9.749, 4.42, 22.636], [0.84, 6.32, 17.563], [2.542, 0.969, 17.381], [0.718, 7.919, 21.244], [5.97, 7.922, 21.246], [8.532, 4.274, 18.868], [4.496, 4.42, 22.631], [5.643, 6.17, 23.059], [7.318, 7.866, 17.357], [6.16, 9.617, 17.996], [2.393, 7.74, 17.19], [7.083, 2.671, 21.536], [3.201, 2.668, 23.0], [3.203, 6.171, 23.001], [0.396, 6.169, 23.056], [9.748, 7.919, 22.636], [7.14, 2.879, 19.234], [8.616, 7.74, 18.916], [3.245, 7.916, 21.045], [9.943, 2.933, 19.344], [5.523, 0.95, 17.811], [8.494, 4.418, 21.054], [7.084, 6.171, 21.538], [5.643, 9.672, 23.058], [3.716, 0.967, 19.041], [4.977, 10.074, 15.407], [0.546, 2.313, 12.711], [3.617, 5.211, 15.312], [1.138, 7.515, 14.513], [0.732, 9.734, 11.513], [0.27, 3.848, 15.138], [8.4, 2.15, 15.819], [8.794, 1.075, 13.303], [2.925, 2.759, 12.46], [0.572, 11.418, 14.943], [7.21, 0.731, 14.772], [1.7, 4.351, 17.583], [2.951, 2.351, 15.655]]}, "run_times": ["melt and quench of 2 cells with the learned potential PET-MAD, 64 runs (156 atoms): 2,082 to 5,046 s each on 4 vCPUs (AMD EPYC, Intel Xeon).", "r²SCAN relaxation, 124 runs (156 atoms): 103 to 966 s each on 16 vCPUs (AMD EPYC, Intel Xeon).", "HSE06 single point, 4 runs (156 atoms): 426 to 676 s each on 16 vCPUs (AMD EPYC, Intel Xeon)."]}